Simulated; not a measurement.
{"formula": "AuSn", "space_group": "P6_3/mmc", "property": "relaxed structure and ground state", "method": {"name": "PBE", "program": "dft", "in_general": "The crystal is relaxed with density functional theory in a plane-wave PAW code, using PBE, a GGA functional, with spin. DFT starts from a learned potential's guess (PET-MAD or PET-OMat) where that lies near the starting structure, and from the starting structure too where the guess goes far. A few collinear magnetic orders are tried wherever a moment survives, and the relaxation keeps the starting symmetry unless such an order lowers it. All this is at 0 K, for perfectly ordered crystals, without zero-point energy, spin–orbit coupling, a Hubbard U or long-range dispersion forces."}, "values": {"volume_Å3_per_atom": 23.89, "density_g_per_cm3": 10.97, "formation_energy_eV_per_atom": -0.185, "band_gap_eV": 0.0, "magnetic_order": "none"}, "structure": {"cell": {"a": 4.415, "c": 5.662}, "sites": [["Au", "2a", 0, 0, 0], ["Sn", "2c", "1/3", "2/3", 0.25]], "relaxed_in": "PBE", "starting_structure": "a measured one from the Crystallography Open Database", "before_relaxation": {"space_group": "P6_3/mmc", "cell": {"a": 4.323, "c": 5.523}, "sites": [["Au", "2a", 0, 0, 0], ["Sn", "2c", "1/3", "2/3", 0.25]]}}, "measured": ["Measured at an unlisted temperature: a = 4.323 Å and c = 5.523 Å (Zeitschrift für Physikalische Chemie, Abteilung B: Chemie der Elementarprozesse, Aufbau der Materie 14, 91, 1931; COD 1510301). Cells that old were often given in kX units, and so may be 0.2% too short. The relaxed volume is 6.9% larger."], "notes_on_the_results": {"notes": ["Relaxed AuSn: space group P6_3/mmc, 4 atoms in the primitive cell, 23.89 Å³ per atom, 10.97 g/cm³", "Neighbours: Au has 2 Au at 2.83 Å and 6 Sn at 2.92 Å. Sn has 6 Au at 2.92 Å. The shortest Sn–Sn distance is 3.81 Å.", "Formation energy: −0.185 eV per atom, from fcc Au (space group Fm-3m) and grey Sn (space group Fd-3m).", "Magnetism: no moments. No lower state came from starting with parallel spins.", "Band gap (PBE): none, so it is a metal. The density of states at the Fermi level, averaged over about 0.1 eV, is 0.34 per eV per atom."]}, "run_times": {"this_calculation": ["PBE single point, 4 runs (4 atoms): from 5 s (108 k-points, spin-polarised) to 6 s (448 k-points, spin-polarised, light settings) on 4 vCPUs (AMD EPYC), summing to 21 s.", "PBE relaxation, 2 runs (4 atoms): 7 s (567 k-points, 5 steps) and 18 s (2,700 k-points, 6 steps) on 4 vCPUs (AMD EPYC).", "PBE single point with band energies (4 atoms, 567 k-points, bands at 201 k-points): 9 s on 4 vCPUs (AMD EPYC).", "Together these used 3.7 vCPU-minutes."]}}